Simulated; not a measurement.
{"formula": "Tl2TiGe3O9", "space_group": "P6_3/m", "property": "band gap", "method": {"name": "HSE06, without phonons or spin–orbit coupling, but for the values that name the coupling", "program": "dft"}, "notes": ["The change that spin–orbit coupling makes to the gap is from HSE06 made self-consistent with it."], "structure": {"cell": {"a": 6.991, "c": 10.364}, "sites": [["Tl", "4f", "1/3", "2/3", 0.0553], ["Ti", "2b", 0, 0, 0], ["Ge", "6h", 0.3669, 0.1221, 0.25], ["O", "6h", 0.476, 0.4108, 0.25], ["O", "12i", 0.0027, 0.7716, 0.6078]], "relaxed_in": "r²SCAN", "starting_structure": "a measured one from the Crystallography Open Database"}, "values": {"band_gap_eV": 4.01, "gap_type": "direct", "valence_top_at": "M", "conduction_bottom_at": "M", "least_direct_gap_eV": 4.01, "band_gap_with_spin_orbit_eV": 3.93, "least_direct_gap_with_spin_orbit_eV": 3.93}, "ground_state": {"method": "r²SCAN", "program": "dft", "energy_above_hull_meV_per_atom": 2, "band_gap_eV": 3.11, "band_gap_with_spin_orbit_eV": 3.05, "magnetic_order": "none"}, "notes_on_the_results": {"on_the_method": {"known_error": "In our tests on 35 oxides of early transition metals to which it gave over 4 eV, HSE06's gap was always wider than the measured one, mostly an edge of absorption, by 1.0 eV on average."}}, "run_times": {"this_property": ["HSE06 single point with band energies, 2 runs (30 atoms, 18 k-points): 26 s (bands at 1 k-point) and 36 s (bands at 2 k-points) on 16 vCPUs (AMD EPYC).", "HSE06+SOC single point with band energies (30 atoms, 18 k-points, bands at 1 k-point): 1.8 min on 32 vCPUs (AMD EPYC).", "Together these used 73 vCPU-minutes."]}}